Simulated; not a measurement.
{"formula": "K2HfIrO6", "space_group": "Fm-3m", "property": "relaxed structure and formation energy", "method": {"name": "r²SCAN", "program": "dft", "known_error": "On oxides and halides in our tests, it missed measured formation enthalpies by 0.07 eV per atom and volumes by 1% on average. Its competing phases and elements may have used any of our builds. Put on one zero, their energies agreed within 0.13 meV per atom in nine of ten, but about one magnetic run in fifty ended in another state."}, "notes": ["A learned potential took the relaxation's first steps, and DFT finished it. No distortion of lower symmetry was looked for, except any that an order of spins or orbitals brings, so the crystal may be unstable against one.", "The values with spin–orbit coupling rest on a further run, with no atom moved and the spins started along c. All the others leave it out.", "The hull is built from a list of measured and predicted phases of these elements, in the same method. Most of those were relaxed by a learned potential and then loosely by DFT, which in a few left the potential's cell as it was.", "In our tests the cohesive energies of 22 transition metals missed by 0.4 eV per atom on average, and a compound carries its elements' errors in proportion.", "The states at the Fermi level are averaged over about 0.1 eV.", "The formation energy is relative to bcc K, hcp Hf, fcc Ir and O₂ molecules.", "Our list of phases has no other structure of this formula, so none was compared.", "Without a U, r²SCAN can turn an insulating oxide or halide with moments into a metal.", "The magnetic orders were compared without spin–orbit coupling, which is strong on Ir, and can change which is lowest.", "r²SCAN can give a metal moments that are too large, or that the real one lacks, and can choose the wrong order."], "values": {"formation_energy_eV_per_atom": -2.075, "energy_above_hull_meV_per_atom": 0, "cohesive_energy_eV_per_atom": 5.3, "band_gap_eV": 0.0, "states_at_fermi_level_per_eV_per_atom": 0.11, "unenhanced_sommerfeld_coefficient_mJ_per_K2_per_mol_of_atoms": 0.25, "density_g_per_cm3": 7.1, "volume_Å3_per_atom": 12.74, "magnetic_order": "antiferromagnetic", "kind_of_order_is_decided_in_this_method": true, "net_moment_μB_per_formula_unit": 0.0, "formation_energy_with_spin_orbit_eV_per_atom": -2.084, "band_gap_with_spin_orbit_eV": 0.0, "states_at_fermi_level_with_spin_orbit_per_eV_per_atom": 0.09, "dimensions_of_bonding": 3, "is_polar": false, "nearest_neighbours_Å": {"Ir–O": 1.92, "Hf–O": 2.07, "K–O": 2.82}, "neighbours": {"K": "12 O at 2.82 Å [KO₁₂ cuboctahedron]", "Hf": "6 O at 2.07 Å [HfO₆ octahedron]", "Ir": "6 O at 1.92 Å [IrO₆ octahedron]", "O": "1 Ir at 1.92 Å, 1 Hf at 2.07 Å (Ir–O–Hf 180°) and 4 K at 2.82 Å"}, "shortest_distances_of_other_pairs_Å": {"K–Hf": 3.46, "K–Ir": 3.46, "K–K": 3.99, "Hf–Ir": 3.99}, "lowest_mixture_of_other_formulas": [{"formula": "K3IrO5", "space_group": "C2/m", "share_of_atoms": 0.45, "formation_energy_eV_per_atom": -1.322, "structure_is_from": "our own calculations"}, {"formula": "HfO2", "space_group": "P2_1/c", "share_of_atoms": 0.3, "formation_energy_eV_per_atom": -3.802, "structure_is_from": "the Materials Project"}, {"formula": "KIrO3", "space_group": "Pn-3", "share_of_atoms": 0.25, "formation_energy_eV_per_atom": -1.227, "structure_is_from": "the Materials Project"}], "energy_above_that_mixture_meV_per_atom": -33}, "structure": {"cell": {"a": 7.987}, "sites": [["K", "8c", 0.25, 0.25, 0.25], ["Hf", "4a", 0, 0, 0], ["Ir", "4b", 0.5, 0.5, 0.5], ["O", "24e", 0.2591, 0, 0]], "relaxed_in": "r²SCAN", "before_relaxation": {"source": "a calculated one from the Open Quantum Materials Database", "space_group": "Fm-3m", "cell": {"a": 7.978}, "sites": [["K", "8c", 0.25, 0.25, 0.25], ["Hf", "4a", 0, 0, 0], ["Ir", "4b", 0.5, 0.5, 0.5], ["O", "24e", 0.2575, 0, 0]]}}, "notes_on_the_results": {"notes": ["Through its 6 O, Hf shares corners with 6 Ir. Through its 6 O, Ir shares corners with 6 Hf. That count leaves out K.", "The relaxed crystal is itself among the listed phases, one from OQMD.", "It has no gap, as the valence and conduction bands overlap, by at least 0.52 eV.", "With spin–orbit coupling it has no gap, as the valence and conduction bands overlap by at least 0.37 eV. Without it there is none, as they overlap by at least 0.52 eV. The two overlaps come from different k-points, so a change in them needn't all be the coupling's."]}, "run_times": {"relaxation_and_ground_state": ["The learned potential PET-MAD, first guess at the structure, which DFT may not use (10 atoms): 12 s on 4 vCPUs (AMD EPYC).", "r²SCAN single point, 18 runs: from 6 s (10 atoms, 6×6×6 k-mesh, light settings) to 24 s (10 atoms, 9×9×9 k-mesh, spin-polarised) on 4 vCPUs (Intel Xeon), summing to 3.2 min.", "r²SCAN single point (20 atoms, 392 k-points, spin-polarised): 13 s on 16 vCPUs (Intel Xeon).", "r²SCAN relaxation, 3 runs (spin-polarised): from 7 s (10 atoms, 7×7×7 k-mesh, 5 steps) to 42 s (20 atoms, 392 k-points, 4 steps) on 16 vCPUs (Intel Xeon), summing to 61 s.", "r²SCAN single point with band energies, 3 runs (20 atoms, 392 k-points, spin-polarised): from 38 s (bands at 9 k-points) to 83 s (bands at 289 k-points) on 16 vCPUs (Intel Xeon), summing to 2.8 min.", "r²SCAN single point with density of states (20 atoms, 72 k-points, 576-point k-mesh for the density of states, spin-polarised): 17 s on 16 vCPUs (Intel Xeon).", "r²SCAN+SOC single point with density of states (20 atoms, 72 k-points, 576-point k-mesh for the density of states): 54 s on 16 vCPUs (Intel Xeon).", "r²SCAN+SOC single point with band energies (20 atoms, 72 k-points, bands at 12 k-points): 42 s on 16 vCPUs (Intel Xeon).", "Together these used 1.8 vCPU-hours."]}}